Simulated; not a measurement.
{"formula": "BeZnGe2As4", "space_group": "I-42m", "property": "spin–orbit splittings at the band edges", "method": {"name": "r²SCAN with spin–orbit coupling", "program": "dft", "known_error": "In our tests on 11 semiconductors with no atom heavier than tellurium, r²SCAN's split-off energies were typically 5% under the measured ones (in Carrier and Wei, arXiv:cond-mat/0403409), while its gaps are usually too narrow, and its spin splittings have had only one test against measurement (Sakano et al., arXiv:1205.3005)."}, "notes": ["The bands, and so the gap, were made self-consistent with spin–orbit coupling, with no atom moved."], "caution": "The crystal's structure or ground state is in some doubt; see the notes after the results.", "structure": {"cell": {"a": 5.537, "c": 10.988}, "sites": [["Be", "2a", 0, 0, 0], ["Zn", "2b", 0, 0, 0.5], ["Ge", "4d", 0, 0.5, 0.25], ["As", "8i", 0.2367, 0.2367, 0.1157]], "relaxed_in": "r²SCAN", "starting_structure": "a calculated one from the Alexandria database"}, "values": {"r²SCAN_gap_without_the_coupling_eV": 0.09, "r²SCAN_gap_with_the_coupling_eV": 0.0}, "ground_state": {"method": "r²SCAN", "program": "dft", "energy_above_hull_meV_per_atom": 15, "magnetic_order": "none"}, "notes_on_the_results": {"notes": ["With the coupling any gap is under 0.05 eV in this functional, so there are no band edges to tell of.", "HSE06 with the coupling keeps a gap, of 0.35 eV.", "The remaining notes are on the crystal's structure and ground state.", "In r²SCAN, a gap as narrow as this crystal's is often half the real one, or less."]}, "run_times": {"this_property": ["r²SCAN+SOC single point with band energies (8 atoms, 144 k-points, with a search for the band edges over many further k-points): 57 s on 16 vCPUs (AMD EPYC)."]}}